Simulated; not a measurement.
{"formula": "Ag2GaAl3", "space_group": "P6_3/mmc", "property": "electric field gradients and quadrupole couplings", "method": {"name": "r²SCAN", "program": "dft", "known_error": "In our tests on 74 crystals, 83 quadrupole couplings of various elements lay typically 10% from the measured ones, and within 25% four times in five, though small ones can be far off."}, "notes": ["The gradients are for atoms at rest. Vzz is the tensor's principal value of largest size. A coupling is the size of eQVzz/h, for the isotope's tabulated quadrupole moment Q (Stone, IAEA, INDC(NDS)-0833, 2021). A site's number counts its element's sites in the structure's order."], "caution": "Some of these results are doubtful; see the notes after them.", "values": {"sites": {"Ag": {"Vzz_1e21_V_per_m2": -3.6, "asymmetry": 0.0}, "Ga": {"Vzz_1e21_V_per_m2": -7.69, "asymmetry": 0.0, "isotope": "69Ga", "quadrupole_coupling_size_MHz": 31.8, "highest_NQR_line_MHz": 15.9}, "Al1": {"Vzz_1e21_V_per_m2": -1.39, "asymmetry": 0.0, "Vzz_axis": "along c", "isotope": "27Al", "quadrupole_coupling_size_MHz": 4.91, "highest_NQR_line_MHz": 1.47}, "Al2": {"Vzz_1e21_V_per_m2": -0.51, "asymmetry": 0.0, "Vzz_axis": "along c", "isotope": "27Al", "quadrupole_coupling_size_MHz": 1.79, "highest_NQR_line_MHz": 0.538}}}, "structure": {"cell": {"a": 2.96, "c": 26.093}, "sites": [["Ag", "4f", "1/3", "2/3", 0.0838], ["Ga", "2b", 0, 0, 0.25], ["Al", "2a", 0, 0, 0], ["Al", "4f", "1/3", "2/3", 0.6671]], "relaxed_in": "r²SCAN", "starting_structure": "a calculated one from the Alexandria database"}, "ground_state": {"method": "r²SCAN", "program": "dft", "energy_above_hull_meV_per_atom": 47, "magnetic_order": "none"}, "notes_on_the_results": {"notes": ["By Löwdin's projections, Al1's p orbital along the axis of Vzz holds 1.00 electrons, and the two across it 0.73 each on average; Al2's p orbital along the axis of Vzz holds 0.79 electrons, and the two across it 0.69 each on average. These counts move charge from anions to cations, so they compare only between sites with like neighbours, and to about 0.03 electron. In our tests such counts followed large changes of a gradient, but not always those of about 10%.", "At Ag and Ga, a coarser mesh of k-points may change the gradient by up to a quarter, or by 0.04 × 10²¹ V/m² where it is small."]}, "run_times": {"this_property": ["r²SCAN single point with electric field gradients (12 atoms, 1,323 k-points): 8 s on 16 vCPUs (AMD EPYC).", "r²SCAN single point with electric field gradients (12 atoms, 578 k-points): 16 s on 4 vCPUs (AMD EPYC).", "r²SCAN single point (12 atoms, 578 k-points): 21 s on 4 vCPUs (AMD EPYC).", "Together these used 4.6 vCPU-minutes."]}}